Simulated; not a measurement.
{"material": "amorphous In₇₃Ga₂₇ oxide", "nominal_atomic_percent": {"Ga": 10.8, "In": 29.2, "O": 60.0}, "how_its_cells_were_made": "The learned potential PET-MAD-S 1.6 cooled 6 melts of about 100 atoms (starting temperature 3300 to 3700 K) at 76 to 250 K/ps, with its pressure corrected to DFT's, to 45% of their starting temperature, and then to 300 K in a few ps. VASP, in r²SCAN+rVV10 without spin, then relaxed each glass's atoms and volume at 0 K. Springs kept the hot anions from pairing. So fast a quench leaves more disorder than a real glass has, and the composition may really crystallise or unmix.", "cells": 6, "density": {"method": "The volume that VASP's r²SCAN+rVV10 gave after the learned potential's quench.", "known_error": "It was 4% from the measured density (root mean square) in 45 oxide glasses and dense films.", "g_per_cm3": 6.43}, "thermal_conductivity": {"method": "Calculated by the harmonic theory of Allen and Feldman, in r²SCAN+rVV10 without spin, by our plane-wave PAW DFT code. That relaxed each cell's atoms again at its volume, to 0.003 eV/Å, and found its force constants by perturbation theory, at 500 eV and Γ. They were interpolated to 4×4×4 wavevectors, with the long-ranged forces of the Born charges. A mode's diffusivity sums its couplings to the others by the heat flux, and we gave that sum's delta function a Gaussian's standard deviation of 0.98 to 1 meV, which is four spacings of the lower half of the modes. The modes have Bose–Einstein statistics, and the structure is frozen at every temperature. Anharmonicity, the long free paths of sound waves, any electrons' heat and a film's interfaces are left out.", "known_error": "It usually reads low, and it failed its check on films. For about 55 bulk oxide glasses at room temperature, it gave a median 0.8 of the measured value, and 0.65 to 1.1 for eight in ten. About a quarter of those were measured as diffusivities, which we multiplied by our own heat capacities. For 19 oxide and nitride films the median was 0.8 too, but that range was 0.5 to 1.6, and it predicted the changes between one laboratory's films no better than assuming none. In–Zn and In–Ga–Zn oxides read 0.45 to 0.75, and no oxide of Hf or Zr could be checked. Other temperatures are nearly unchecked, and the cold values can be much lower still, as Si₃N₄'s was at 100 K.", "numerical_tests": "In tests on three to fourteen oxide cells each, other k-points, a higher cutoff or HSE06 moved the value at 300 K by under 2%. Twice the atoms moved Al₂O₃'s by 2%, and SiO₂'s by −1 ± 8%. VASP's force constants, with our own sum, agreed within 3% in two cells.", "at_300_k_w_per_m_k": 0.762, "its_standard_error_over_the_cells": 0.02, "by_cell_at_300_k_w_per_m_k": {"1": 0.7, "2": 0.732, "3": 0.764, "4": 0.794, "5": 0.811, "6": 0.774}, "thermal_diffusivity_at_300_k_mm2_per_s": 0.308, "by_temperature_w_per_m_k": {"100 K": 0.437, "150 K": 0.568, "200 K": 0.658, "250 K": 0.72, "300 K": 0.762, "400 K": 0.814, "500 K": 0.842, "600 K": 0.858}}, "minimum_thermal_conductivity": {"method": "Cahill and Pohl's formula, for comparison, with the speeds of sound from Voigt's averages of VASP's r²SCAN+rVV10 elastic constants. For those a learned potential proposed how the ions follow a strain.", "known_error": "For about 75 oxides and nitrides, the value at 300 K was a median 1.0 times the measured one, and 0.7 to 1.6 for eight in ten. Such cells' Young's moduli average about a fifth under the measured ones, so the speeds are probably a tenth low.", "longitudinal_and_transverse_speeds_km_per_s": [4.81, 2.45], "at_300_k_w_per_m_k": 0.88, "at_high_temperature_w_per_m_k": 0.97}, "thermodynamics": {"method": "Our harmonic sums over the same r²SCAN+rVV10 modes of our DFT code, at constant volume.", "known_error": "They weren't checked against measurements. They leave out anharmonicity, expansion, the glass transition and the configurational entropy.", "heat_capacity_j_per_g_k": {"100 K": 0.174, "150 K": 0.251, "200 K": 0.31, "250 K": 0.354, "300 K": 0.385, "400 K": 0.424, "500 K": 0.446, "600 K": 0.459}, "vibrational_entropy_at_300_k_j_per_k_and_mole_of_atoms": 21.9, "zero_point_energy_mev_per_atom": 62.7}, "vibrations": {"method": "Our sums over the same harmonic r²SCAN+rVV10 modes and Allen–Feldman diffusivities of our DFT code, with the cells pooled. A participation ratio is 1 where all atoms share a mode's energy equally.", "known_error": "They weren't checked against measurements. In four cells of various glasses, VASP's wavenumbers agreed within about 5 cm⁻¹ (root mean square). So small a cell describes the lowest band poorly, and overstates a localised mode's participation ratio.", "columns": ["per cent of the modes", "their mean diffusivity in mm²/s", "per cent of the conductivity at 300 K", "their mean participation ratio at Γ", "per cent of the infrared intensity at Γ, by the Born charges of every cell"], "by_wavenumber_per_cm": {"0 to 50": [2.2, 0.744, 6.9, 0.19, 0.4], "50 to 100": [9.4, 0.473, 18.2, 0.27, 1.2], "100 to 150": [11.7, 0.412, 19.4, 0.32, 2.4], "150 to 200": [9.9, 0.36, 14.1, 0.38, 4.4], "200 to 250": [8.8, 0.263, 8.7, 0.37, 6.3], "250 to 300": [7.4, 0.205, 5.4, 0.34, 6.8], "300 to 350": [6.6, 0.209, 4.7, 0.3, 8.9], "350 to 400": [5.9, 0.22, 4.2, 0.25, 11.8], "400 to 450": [5.9, 0.248, 4.3, 0.24, 16.5], "450 to 500": [6.5, 0.246, 4.4, 0.25, 13.2], "500 to 550": [6.6, 0.23, 3.8, 0.25, 10.5], "550 to 600": [5.7, 0.196, 2.6, 0.22, 5.4], "600 to 650": [5.2, 0.172, 1.8, 0.19, 5.5], "650 to 700": [4.7, 0.132, 1.1, 0.12, 4.1], "700 to 750": [2.6, 0.071, 0.3, 0.08, 1.6], "750 to 800": [0.9, 0.024, 0.0, 0.03, 0.8], "800 to 850": [0.1, 0.001, 0.0, 0.02, 0.0]}}, "dielectric_response": {"method": "Perturbation theory in r²SCAN+rVV10 by our DFT code, on a shifted 2×2×2 mesh, with the ions' part from the harmonic modes at Γ. One soft mode can dominate that part in a cell, so these are medians over every cell.", "known_error": "These weren't themselves checked against measurements. In 356 oxide cells both constants were a median 2% above those of a method in VASP, whose static constant erred by about 25% against measured oxides. That one was 1.6 to 1.8 times too high for five of nine films with much La or Zr, and only 0.4 to 0.6 of the four highest measured constants, those of Nb₂O₅, SrTa₂O₆, LaLuO₃ and a bismuth borate.", "electronic_dielectric_constant": 4.28, "static_dielectric_constant": 16.2, "mean_born_charges_e": {"Ga": 2.92, "In": 3.25, "O": -2.1}}, "notes_on_the_results": {"remarks": ["3 of the 6 melts showed Bragg peaks at first, and ended amorphous only when cooled again, faster."]}, "run_times": ["r²SCAN+rVV10 relaxation, perturbation theory with a field and Allen–Feldman sums in our DFT code, 6 runs (100 atoms): 649 to 868 s each on 16 vCPUs (AMD EPYC)."]}